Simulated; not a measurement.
{"title": "Selective deposition: MoCp₂H₂ [bis(cyclopentadienyl)dihydridomolybdenum] on a layer of the inhibitor SiMe₃(NMe₂) [(dimethylamino)trimethylsilane] on bare Mo(110)", "layer": {"each_molecule_binds_by": "SiMe₃(NMe₂) → SiC₅H₁₄N* + ½ H₂", "molecules_in_the_full_cell": 3, "molecules_per_nm2": 2.0, "note": "The layer is taken as given here, whether or not it would form and last at a process's temperature."}, "notation": "A star marks what is bound to the surface, and an inhibitor's group is written as its formula in square brackets.", "series": [{"series": "Selective deposition: MoCp₂H₂ [bis(cyclopentadienyl)dihydridomolybdenum] on a layer of SiMe₃(NMe₂) [(dimethylamino)trimethylsilane] on each surface", "what_changes": "the surface"}, {"series": "Selective deposition: each precursor on a layer of SiMe₃(NMe₂) [(dimethylamino)trimethylsilane] on bare Mo(110)", "what_changes": "the precursor"}, {"series": "Selective deposition: MoCp₂H₂ [bis(cyclopentadienyl)dihydridomolybdenum] on a layer of each inhibitor on bare Mo(110)", "what_changes": "the inhibitor"}], "method": {"slab": "The slab was cut from the bulk crystal, with 4 atomic layers. The lowest 2 are held at the bulk's places. Its pattern was then repeated in a wider cell. Learned potentials proposed the layer's packing. For this record DFT relaxed all but the 44 held atoms of the slab's 151 (Mo₈₈Si₃C₁₅H₄₂N₃), in a periodic cell of 12.96 by 13.34 Å at 117° (1.54 nm²) that is 30 Å high. Those atoms and that height are the full layer's.", "dft": "Plane-wave PAW DFT, with a cutoff of 510 eV (around which the plane waves fade out), a 2×2 mesh of k-points shifted from Γ by 0.5 and 0.5 of a step, Gaussian smearing of 0.2 eV and a dipole correction. Each gas is one molecule in a box, at the same cutoff. Structures were converged on r²SCAN+rVV10's own forces, to 0.05 eV/Å, or at worst 0.1, unless a doubt says otherwise, by our optimiser, in which a learned potential only chooses the next point. Each energy is then a single point with a search for lower electronic states, magnetic ones included. The values in optB88-vdW and rev-vdW-DF2 are such single points on r²SCAN+rVV10's structures, and not those methods' own minima or saddles.", "search": "The structures were proposed by the potential PET-MAD (PET-MAD-S 1.6, learned from r²SCAN without spin), with D3(BJ) added. For binding, the whole precursor was dropped on the layer from up to 32 starts, and the lowest were briefly annealed with the layer. A reaction's own start counts as bound too, unless the potential's way in to it has a hump that would hinder it. A lower start behind such a hump is noted, or listed as a reaction if it binds by over 1.8 eV. Each search's energies count from the lowest, in DFT, of a few forms of the layer alone, among them any lower one that it had itself made. These reactions were searched, unless a note says otherwise: the sort that is fastest on the clean face and up to two others, at the roomiest places that the layer leaves, and the likeliest of a few sorts of attack on the inhibitor. For each, the precursor was lowered into the layer from up to 32 starts, held with its bonds half made, and annealed. The lowest structures were climbed to saddles, or scanned along those bonds. Where the top was low, the precursor was also drawn back out by stages, to look for a higher point on its way in. DFT then converged the best path's top and its products, but didn't follow the path between them. A saddle has a negative curvature in DFT along the reacting bonds, and may have soft unstable motions besides. Where none was reached, the top is a structure that springs held, without the springs' energy, which can lie above or below the true saddle. Where the way in has a top too, the values are for the one whose free energy at 500 K is estimated to be higher, and each rate takes whichever is higher by its own method and temperature. A second learned potential also annealed some of the best structures, and its structure is used where DFT found that clearly lower. A lower pose or path, or another reaction altogether, may exist.", "states": "All of these are r²SCAN+rVV10's, unless a key names another method. An atom's number is its place in the cell, and a bonded neighbour is any atom within about 1.3 times the sum of the covalent radii, which at a saddle can be a mere contact. Energies count from the surface before the step, with any arriving gas far away. The dipole is the whole cell's, and is positive where its positive end is on top. The room above a site is the mean distance to the inhibitors' nearest heavy atom from points 1.5, 3 and 4.5 Å above it, each counted up to 6 Å. Positions are those of the precursor and the atoms that hold it, with the vacuum along +z.", "rates": "Rates are by transition-state theory, from each named method's energies on r²SCAN+rVV10's structures, with a value for each temperature. The spread is the range of the methods' logarithms. rev-vdW-DF2 and optB88-vdW are close kin, so their agreement shows little. Gases are ideal, with their translation, rigid rotation, symmetry number and spin. Estimated vibrations come from a rule of ours, which turns a gas's rigid motions into soft vibrations and is fitted to calculated ones, so their prefactors are only typical ones. On 919 calculated states, most of them outside that fit, it misses the free energy's thermal part by 12% on average (about 13-fold in a rate at 280 °C), and by far more with bulky ligands, so it's shifted to match a like calculated state where there is one. For a bulky precursor that is bonded or reacting on an insulator's layer, that shift instead comes from fits of ours to how tightly its structure is held, made on about 4,000 calculated states. With each face left out in turn, they miss those states' thermal part by 5% on average (about threefold in a rate at 250 °C). They're less sure in the most crowded states, and at a top that is no saddle. On a conductor's layer the same fits are used, and are less sure, since they were made on insulators. They're corrected there by half of their mean miss on the clean face, for that precursor or else for others. Every site is taken to cover 0.2 nm², to match the calculated one, to ignore its neighbours and to trap each molecule that strikes it while it's empty. Desorption follows from that by detailed balance. “At once” marks a constant over kT/h, about 10¹³ s⁻¹, where this theory fails and no spread is given. A reaction's rate is how fast an unreacted site is converted for good, if that were its only reaction. A product can fall back until its by-product leaves, or until a further step uses it up, which is assumed to take a second. Only the time that a site spends unreacted is counted, so a rate can exceed that step's. An H atom that splits off an arriving molecule on a metal is assumed not to return. The rate includes the wait for a molecule, so it can't exceed the collisions, and methods that all reach that limit may still differ on the barrier. Tunnelling, other conformers and a weakly bound molecule's free gliding are left out, so the spread isn't the whole error. These are single steps on an ideal face, and not rates of growth. An unbonded top on the way in has a loose molecule's estimate, plus 0.14 eV at 500 K, which is the mean excess of six such tops' own vibrations on oxides."}, "known_errors": ["This method's transition states missed our check against measurements: r²SCAN+rVV10 put 18 of 19, mostly of small molecules on silicon and metals, lower against the gas than experiments do, and was off by 0.38 eV on average (76% of their mean size, or 3.7 decades in a rate at 250 °C), and rev-vdW-DF2 by 0.30 eV (59%). A second check judged r²SCAN+rVV10's mean errors by pass marks that we fixed beforehand. Its measurements are mostly of small molecules, and its desorptions mostly of weakly bound ones, near 200 K. The 55 free-energy barriers to desorption from metals were 22% off, mostly too high, which passes, but is no better than guessing one value for all (rev-vdW-DF2 was 30% off, mostly too low, and misses). Without Au and Ag r²SCAN+rVV10's error is 32%, which would miss. The 31 on bare oxides and graphite were 18% off, which passes (rev-vdW-DF2 was 29% off, and misses). The 20 prefactors of desorption were 1.5 decades off, mostly too high, which only just passes, but is no better than guessing one value for all. The 16 free-energy barriers to a first reaction on metals were 26% off, mostly too low, which misses (rev-vdW-DF2 was 26% off, mostly too low, and misses). The 14 free-energy barriers to a layer's decomposition on metals were 51% off, mostly too high, which misses, and is no better than guessing one value for all (rev-vdW-DF2 was 50% off, and misses). The worst was four times too high, in a perfect layer that left its fragments no free site, and 3 more layers gave no value. The 10 chances that a precursor reacts at a collision were 4.2 decades off, too high in 8, which misses, and is no better than guessing one value for all (rev-vdW-DF2 was 4.0 decades off, too high in 8, and misses). About half of those references are our estimates from the dose that saturates a face, whereas the calculation is for its best site. The 12 chances that H₂ or CH₄ reacts at a collision with a metal were 1.6 decades off, too high in 12, which passes (rev-vdW-DF2 was 1.0 decades off, too high in 10, and passes). The 43 full layers' densities were 27% off, which misses. On metals the outcome was right for 42 of 43 molecules that react on heating, and 18 of 27 that leave whole, which misses. Another 5 of its slowest cases hadn't ended. No rate was checked for a precursor of Mo, Ru or Hf, on a native oxide, or for any precursor on a layer.", "The layer is one packing in a small periodic cell, on an ideal slab, and a missing molecule repeats in every cell. A real layer has a range of gaps, and boundaries and dirt, and can spread aside to make room. A co-reactant can also change it, as by hydrolysing a silane's remaining ligands. So these numbers don't say whether a real film grows. No barrier in a layer has been checked against a measurement.", "Forty cases on layers were searched again, from another seed and with twice the effort. In r²SCAN+rVV10, 76 bound states moved by 0.06 eV on average (5% of the binding), and three were lower by 0.2 to 0.9 eV. 126 reactions' tops moved by 0.15 eV (13% of their mean distance from the gas's level): 12 were lower by 0.2 to 1.3 eV, and 14 higher by 0.2 to 1.0. So the fastest rate at 250 °C moved over a hundredfold on 17 of 75 faces. Both searches share their potentials and their rules for sites, and can miss the same path.", "Outside the rates, energies are electronic ones, extrapolated to no smearing, with no zero-point, thermal or entropy terms and no spin–orbit coupling. They hold for this slab and coverage, and the slab's size wasn't varied for this case.", "These are calculated steps on ideal slabs, and no forecast of whether or where a film grows, even where the methods agree. A rule that we built on such steps called 22 of 50 published cases of selective deposition rightly (44%), where always saying “no selectivity” gets 25."], "on_the_full_layer": {"the_layer_alone": {"room_above_the_roomiest_site_Å": 2.6, "work_function_eV": 2.84, "dipole_e_Å": 1.72}, "binding": {"doubts": ["Some of these results are doubtful; see the notes after them."], "value": {"quantity": "adsorption energy of the whole precursor, which is negative where it binds", "eV": {"r²SCAN+rVV10": -0.65, "optB88-vdW": -0.77, "rev-vdW-DF2": -0.57}, "agreement": "The slab's 3 methods with dispersion agree on the sign, and span 0.20 eV, or 31% of r²SCAN+rVV10's value."}, "held_by": "no bond or hydrogen bond, going by distances", "shortest_distances_Å": {"its Mo to an inhibitor's H": 3.17}, "height_of_its_Mo_above_the_undisturbed_layer's_highest_heavy_atom_Å": 2.3, "bader_charge_of_the_bound_molecule_e": 0.01, "notes_on_the_results": {"doubts": ["The whole precursor also has a lower state between the inhibitors. In r²SCAN+rVV10 it lies at -1.36 eV from the gas, and a held structure on that way in at -0.10. The rates don't wait in it, and so may be too high where it's cool."]}}, "reactions": [{"sort": "scission of its Mo–H bond", "equation": "MoCp₂H₂ → MoH(C₅H₅)₂* + H*"}, {"sort": "scission of one of its C–H bonds", "equation": "MoCp₂H₂ → C₁₀H₁₁Mo* + H*, by C–H scission"}, {"sort": "an attack at the N that anchors the inhibitor, with a ligand going to the face's Mo", "equation": "[C₅H₁₄NSi]* + MoCp₂H₂ → H* + [C₅H₁₄NSi]MoH(C₅H₅)₂*", "outcome": "Its products didn't keep their bonds as DFT relaxed them."}], "rates": {"celsius": [150, 250, 350], "gas_pressure_Pa": 10, "log10_collisions_with_a_site_per_second": [4.2, 4.2, 4.1], "the_whole_molecule": {"vibrations": "estimated", "entropy_of_adsorption_J_per_mol_K_at_250_C_and_1_bar": -174, "desorption": {"log10_prefactor_per_second_at_250_C": 17.0, "arrhenius_activation_energy_eV_at_250_C": {"r²SCAN+rVV10": 0.53, "rev-vdW-DF2": 0.45, "optB88-vdW": 0.66}, "log10_rate_constant_per_second": {"r²SCAN+rVV10": [10.7, 11.9, 12.7], "rev-vdW-DF2": [11.6, 12.7, "at once"], "optB88-vdW": [9.2, 10.7, 11.7], "spread": [2.4, 2.0, null]}}, "log10_share_of_sites_taken_if_it_did_not_react": {"r²SCAN+rVV10": [-6.4, -7.7, -8.6], "rev-vdW-DF2": [-7.4, -8.5, -9.2], "optB88-vdW": [-5.0, -6.5, -7.6], "spread": [2.4, 2.0, 1.6]}}, "reactions": [{"equation": "MoCp₂H₂ → MoH(C₅H₅)₂* + H*"}, {"equation": "MoCp₂H₂ → C₁₀H₁₁Mo* + H*, by C–H scission"}]}}, "on_the_layer_with_one_molecule_missing": {"the_layer_alone": {"room_above_the_roomiest_site_Å": 4.4, "work_function_eV": 3.23, "dipole_e_Å": 1.4}, "binding": {"value": {"quantity": "adsorption energy of the whole precursor, which is negative where it binds", "eV": {"r²SCAN+rVV10": -2.67, "optB88-vdW": -2.56, "rev-vdW-DF2": -2.43}, "agreement": "The slab's 3 methods with dispersion agree on the sign, and span 0.24 eV, or 9% of r²SCAN+rVV10's value."}, "held_by": "bonding of its Mo to the face's Mo, bonding of its H to the face's Mo and bonding of its C to the face's Mo", "shortest_distances_Å": {"its Mo to the face's Mo": 2.64}, "height_of_its_Mo_above_the_undisturbed_layer's_highest_heavy_atom_Å": -2.6, "bader_charge_of_the_bound_molecule_e": -1.1}, "reactions": [{"sort": "scission of its Mo–H bond", "equation": "MoCp₂H₂ → MoH(C₅H₅)₂* + H*"}], "not_searched": ["No further reaction was searched, since in the learned potential the precursor reacts freely with the face itself."], "rates": {"celsius": [150, 250, 350], "gas_pressure_Pa": 10, "log10_collisions_with_a_site_per_second": [4.2, 4.2, 4.1], "the_whole_molecule": {"vibrations": "estimated", "entropy_of_adsorption_J_per_mol_K_at_250_C_and_1_bar": -154, "desorption": {"log10_prefactor_per_second_at_250_C": 16.0, "arrhenius_activation_energy_eV_at_250_C": {"r²SCAN+rVV10": 2.71, "rev-vdW-DF2": 2.46, "optB88-vdW": 2.59}, "log10_rate_constant_per_second": {"r²SCAN+rVV10": [-16.2, -10.1, -5.9], "rev-vdW-DF2": [-13.3, -7.7, -3.9], "optB88-vdW": [-14.9, -9.0, -5.0], "spread": [2.9, 2.4, 2.0]}}, "log10_share_of_sites_taken_if_it_did_not_react": {"r²SCAN+rVV10": [0.0, 0.0, 0.0], "rev-vdW-DF2": [0.0, 0.0, 0.0], "optB88-vdW": [0.0, 0.0, 0.0], "spread": [0.0, 0.0, 0.0]}}, "reactions": [{"equation": "MoCp₂H₂ → MoH(C₅H₅)₂* + H*"}]}}, "run_times": ["annealing of the layer with the learned potential PET-MAD and D3(BJ), 2 runs (130 to 151 atoms): 316 to 1,218 s each on 16 vCPUs (AMD EPYC, Intel Xeon).", "search for the precursor's poses on the layer with the learned potential PET-MAD and D3(BJ), 2 runs (153 to 174 atoms): 833 to 916 s each on 16 vCPUs (AMD EPYC).", "search for the precursor's reaction in the layer with the learned potential PET-MAD and D3(BJ), 4 runs (153 to 174 atoms): 2,410 to 5,880 s each on 16 vCPUs (AMD EPYC).", "r²SCAN+rVV10 relaxation of a molecule in the DFT code, with the learned potential PET-MAD choosing the steps, 2 runs (23 atoms): 229 to 402 s each on 8 vCPUs (AMD EPYC).", "r²SCAN+rVV10 single point of a molecule in the DFT code, with a search for lower electronic states (23 atoms): 94 s on 8 vCPUs (Intel Xeon).", "r²SCAN+rVV10 relaxation, with the learned potential PET-MAD choosing the steps, 14 runs (130 to 174 atoms): 84 to 2,889 s each on 16 vCPUs (AMD EPYC, Intel Xeon).", "anneals by molecular dynamics, and relaxations with a learned potential, and not DFT, 7 runs (153 to 174 atoms): 124 to 177 s each on one shared H100.", "r²SCAN+rVV10 single point, with a search for lower electronic states, 15 runs (130 to 174 atoms): 831 to 3,713 s each on 16 vCPUs (AMD EPYC, Intel Xeon).", "r²SCAN+rVV10 held relaxation, with the learned potential PET-MAD choosing the steps, 2 runs (174 atoms): 540 to 1,179 s each on 16 vCPUs (AMD EPYC).", "r²SCAN+rVV10 search for a saddle in the DFT code, with the learned potential PET-MAD choosing the steps, 7 runs (153 to 174 atoms): 718 to 2,233 s each on 16 vCPUs (AMD EPYC, Intel Xeon).", "r²SCAN+rVV10 relaxation, with the learned potential PET-MAD choosing the steps (174 atoms): 763 s on 32 vCPUs (AMD EPYC).", "r²SCAN+rVV10 single point, with a search for lower electronic states (174 atoms): 415 s on 32 vCPUs (AMD EPYC).", "rev-vdW-DF2 single point, with a search for lower electronic states, 13 runs (130 to 174 atoms): 578 to 4,879 s each on 16 vCPUs (AMD EPYC, Intel Xeon).", "optB88-vdW single point, with a search for lower electronic states, 13 runs (130 to 174 atoms): 418 to 2,312 s each on 16 vCPUs (AMD EPYC, Intel Xeon).", "rev-vdW-DF2 single point of a molecule in the DFT code, with a search for lower electronic states (23 atoms): 65 s on 8 vCPUs (Intel Xeon).", "optB88-vdW single point of a molecule in the DFT code, with a search for lower electronic states (23 atoms): 69 s on 8 vCPUs (Intel Xeon).", "rev-vdW-DF2 single point, with a search for lower electronic states, 2 runs (174 atoms): 266 to 335 s each on 32 vCPUs (AMD EPYC, Intel Xeon).", "optB88-vdW single point, with a search for lower electronic states, 2 runs (174 atoms): 300 to 857 s each on 32 vCPUs (Intel Xeon)."]}